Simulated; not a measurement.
{"formula": "MoTe2", "space_group": "P6_3/mmc", "property": "point defect", "of": {"defect": "Ta on Mo's site"}, "method": {"name": "r²SCAN+rVV10 supercell at one k-point, searched from several starting structures in PBEsol, corrected for its size, and set against HSE06's band edges, with the energies of the states that are stable or nearly so from a larger supercell of 114 atoms", "program": "VASP 6.6.1, with our DFT code for the band edges and the permittivity, and pydefect 0.10.1 for the correction", "known_error": "Twenty-four acceptors' levels were 0.26 eV from measured ones on average, and mostly too deep; formation energies were 0.5 eV off for Schottky and Frenkel pairs, nearly all in halides, and a like calculation of neutral oxygen vacancies was 0.8 eV off; those tests had no larger supercell, with which 21 acceptors' error fell from 0.22 to 0.16 eV."}, "notes": ["Charges from +1 to −1 were calculated, in a supercell of 54 atoms whose images lie 10.6 Å apart. There, at one mean-value k-point, away from Γ, VASP relaxed nine defect structures with PBEsol, and then, with r²SCAN+rVV10, the best at each charge that the defect held. A relaxation stops, often at its first step in the second functional, once it is predicted to gain under 4 meV more in the first or 8 meV in the second, and that gain is counted. One that runs out of steps may have up to 50 meV left. The size correction (after Kumagai and Oba) uses a static permittivity of 9 to 20 by axis.", "Where Ta has a partly filled d or f shell, its levels are less sure, since r²SCAN misplaces such a shell.", "Only the nearest neighbours are listed, so longer bonds may be left out.", "The remaining notes are on the crystal's structure and ground state.", "Without spin–orbit coupling, a narrow gap in r²SCAN+rVV10 of a compound of Sb, Te, Hg or Tl can be too wide as well as too narrow."], "values": {"host_band_gap_eV": 1.19, "stable_charges": [0, -1], "transition_levels": [{"charges": "0/-1", "above_valence_band_eV": 0.08, "below_conduction_band_eV": 1.11, "kind": "shallow acceptor"}], "formation_energy_with_fermi_level_at_valence_band_top_eV": {"0": 0.4, "-1": 0.48}, "formation_energy_with_fermi_level_in_mid_gap_eV": -0.11, "growth_for_these_energies": {"favours_the_defect": "most", "chemical_potentials_from_elements_at_0_K_eV": {"Ta": -0.57, "Mo": -0.2}, "in_equilibrium_with": ["solid TaTe₂ from the Materials Project"]}}, "structure": {"cell": {"a": 3.542, "c": 14.18}, "sites": [["Mo", "2c", "1/3", "2/3", 0.25], ["Te", "4f", "1/3", "2/3", 0.6234]], "relaxed_in": "r²SCAN+rVV10", "starting_structure": "a measured one from the Crystallography Open Database"}, "ground_state": {"method": "r²SCAN+rVV10", "program": "our DFT code", "energy_above_hull_meV_per_atom": 0, "magnetic_order": "none"}, "notes_on_the_results": {"notes": ["Aligned by the mean electrostatic potential, HSE06's valence-band top lies 0.22 eV below r²SCAN+rVV10's, and its conduction-band bottom 0.11 eV above r²SCAN+rVV10's, whose gap is 0.86 eV with the supercell's settings. These values leave out spin–orbit coupling, which narrows the ground state's gap by 0.02 eV. Unless it is said below, a deep level stays put while those edges move, so its depth changes by that edge's shift.", "With r²SCAN+rVV10, VASP also relaxed the states that are stable or nearly so in a larger supercell, of 114 atoms whose images lie 15.4 Å apart, and corrected them likewise. That changed their energies by −0.04 eV at 0 and −0.07 eV at −1. The results include those changes, while the structures and any other state's energy are the first cell's. Counting from the valence-band top, the first cell alone gave (0/−1) at 0.09 eV.", "The level (0/−1) is shallow: no deeper state of its hole was found by a search that began in PBEsol, and a hydrogen-like model with a calculated band mass of 1.3 free-electron masses binds it by roughly 0.076 eV.", "At a charge of −1, it has 6 Te at 2.76 Å, where Mo had 6 Te at 2.72 Å.", "With the Fermi level less than 0.71 eV below the conduction-band bottom its energy is below zero, so it would form until it had pushed the Fermi level back."]}, "run_times": {"this_property": ["Our DFT code, r²SCAN single point, 2 runs (6 atoms): 9 s (363 k-points) and 11 s (98 k-points) on 4 vCPUs.", "Our DFT code, r²SCAN single point with band energies, 3 runs (6 atoms): from 5 s (243 k-points, bands at 14 k-points) to 10 s (243 k-points, bands at 91 k-points) on 4 vCPUs, summing to 21 s.", "Our DFT code, HSE06 single point with band energies (6 atoms, 128 k-points, bands at 3 k-points): 39 s on 16 vCPUs (AMD EPYC).", "Our DFT code, HSE06 single point (6 atoms, 128 k-points): 21 s on 16 vCPUs (AMD EPYC).", "Our DFT code, r²SCAN DFPT Γ-point phonons, permittivity and Born charges with their ground state (6 atoms, 243 k-points, 243-point k-mesh for the density and further k-points of its own for the field's response): 24 s on 16 vCPUs (AMD EPYC).", "pydefect, finite-size charge corrections, 9 runs: 2 to 4 s each on 4 vCPUs, summing to 25 s.", "Its runs, timed or not, include those on the perfect crystal, and any on an element, but not those behind its hull of competing phases."]}}